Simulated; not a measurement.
{"formula": "NaCaTlPb", "space_group": "F-43m", "property": "relaxed structure and formation energy", "method": {"name": "r²SCAN", "program": "our DFT code", "known_error": "On alloys and other crystals with few anions or none in our tests, it missed measured formation enthalpies by 0.05 eV per atom and volumes by 1.5% on average. Its competing phases and elements may have used any of our builds. Put on one zero, their energies agreed within 0.13 meV per atom in nine of ten, but about one magnetic run in fifty ended in another state."}, "notes": ["A learned potential took the relaxation's first steps, and DFT finished it. No distortion of lower symmetry was looked for, except any that an order of spins or orbitals brings, so the crystal may be unstable against one.", "The values with spin–orbit coupling rest on a further run, with no atom moved. All the others leave it out. In our tests on six compounds, our DFT code and VASP differed by 0.01 eV per atom on average in the coupling's effect on the formation energy.", "The hull is built from a list of measured and predicted phases of these elements, in the same method. Most of those were relaxed by a learned potential and then loosely by DFT, which in a few left the potential's cell as it was.", "Without spin–orbit coupling, which lowers free atoms of Tl, Pb, Bi and Po, the cohesive energy is too high.", "The formation energy is relative to bcc Na, fcc Ca, hcp Tl and fcc Pb.", "Our list of phases has no other structure of this formula, so none was compared."], "caution": "Some of these results are doubtful; see the notes after them.", "structure": {"cell": {"a": 7.682}, "sites": [["Na", "4a", 0, 0, 0], ["Ca", "4b", 0.5, 0.5, 0.5], ["Tl", "4c", 0.25, 0.25, 0.25], ["Pb", "4d", 0.75, 0.75, 0.75]], "relaxed_in": "r²SCAN", "before_relaxation": {"source": "a calculated one from the Open Quantum Materials Database", "space_group": "F-43m", "cell": {"a": 7.735}, "sites": [["Na", "4a", 0, 0, 0], ["Ca", "4b", 0.5, 0.5, 0.5], ["Tl", "4c", 0.25, 0.25, 0.25], ["Pb", "4d", 0.75, 0.75, 0.75]]}}, "values": {"formation_energy_eV_per_atom": -0.424, "energy_above_hull_meV_per_atom": 0, "cohesive_energy_eV_per_atom": 2.44, "band_gap_eV": 0.0, "states_at_fermi_level_per_eV_per_atom": 0.016, "unenhanced_sommerfeld_coefficient_mJ_per_K2_per_mol_of_atoms": 0.04, "density_g_per_cm3": 6.95, "volume_Å3_per_atom": 28.34, "magnetic_order": "none", "formation_energy_with_spin_orbit_eV_per_atom": -0.454, "band_gap_with_spin_orbit_eV": 0.0, "states_at_fermi_level_with_spin_orbit_per_eV_per_atom": 0.07, "dimensions_of_bonding": 3, "is_polar": false, "nearest_neighbours_Å": {"Ca–Tl": 3.33, "Na–Pb": 3.33, "Na–Tl": 3.33}, "neighbours": {"Na": "4 Tl at 3.33 Å, 4 Pb at 3.33 Å and 6 Ca at 3.84 Å", "Ca": "4 Tl at 3.33 Å, 4 Pb at 3.33 Å and 6 Na at 3.84 Å", "Tl": "4 Ca at 3.33 Å and 4 Na at 3.33 Å", "Pb": "4 Na at 3.33 Å and 4 Ca at 3.33 Å"}, "shortest_distances_of_other_pairs_Å": {"Tl–Pb": 3.84}, "lowest_mixture_of_other_formulas": [{"formula": "NaTl", "space_group": "Fd-3m", "share_of_atoms": 0.5, "formation_energy_eV_per_atom": -0.165, "structure_is_from": "the Materials Project"}, {"formula": "CaPb", "space_group": "Cmcm", "share_of_atoms": 0.5, "formation_energy_eV_per_atom": -0.658, "structure_is_by_analogy": true}], "energy_above_that_mixture_meV_per_atom": -12}, "notes_on_the_results": {"notes": ["The states at the Fermi level are averaged over about 0.1 eV. The mesh of k-points doesn't resolve so few, so they and the Sommerfeld coefficient are only rough.", "No moments survive from a start with parallel spins.", "Any gap is under 0.05 eV, as the valence and conduction bands touch or nearly do. They are at most 0.02 eV apart.", "With spin–orbit coupling any gap is at most 0.04 eV.", "Its bands, in r²SCAN, touch or overlap only slightly, and that functional can close a real gap."]}, "run_times": {"relaxation_and_ground_state": ["The learned potential PET-MAD, first guess at the structure, which DFT may not use (4 atoms): 19 s on 4 vCPUs (AMD EPYC).", "Our DFT code, r²SCAN single point, 4 runs (4 atoms): from 7 s (7×7×7 k-mesh) to 11 s (5×5×5 k-mesh, spin-polarised) on 4 vCPUs (Intel Xeon), summing to 33 s.", "Our DFT code, r²SCAN relaxation, 2 runs (4 atoms): 10 s (6×6×6 k-mesh, 4 steps) and 10 s (7×7×7 k-mesh, 3 steps) on 4 vCPUs (Intel Xeon).", "Our DFT code, r²SCAN single point with band energies, 6 runs (4 atoms, 6×6×6 k-mesh): from 7 s (bands at 11 k-points) to 20 s (bands at 234 k-points) on 4 vCPUs (Intel Xeon), summing to 72 s.", "Our DFT code, r²SCAN single point with density of states (4 atoms, 11×11×11 k-mesh): 18 s on 4 vCPUs (Intel Xeon).", "Our DFT code, r²SCAN+SOC single point with density of states (4 atoms, 11×11×11 k-mesh): 10 s on 16 vCPUs (AMD EPYC).", "Our DFT code, r²SCAN+SOC single point with band energies (4 atoms, 11×11×11 k-mesh, bands at 9 k-points): 17 s on 16 vCPUs (Intel Xeon).", "Together these used 18 vCPU-minutes."]}}